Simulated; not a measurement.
{"formula": "CoPO4", "space_group": "Pna2_1", "property": "magnetic ordering temperature, exchange couplings and magnons", "method": {"name": "r²SCAN+U (U = 2.3 eV on Co) fit to collinear orders' energies, with a classical Monte Carlo", "program": "The DFT code and UppASD 6.0.2", "known_error": "On oxides and fluorides with a U it was mostly too low, and came within a quarter of the measured ordering temperature for 7 of 9 in our first test but only 1 of 11 in a second, where it gave 0.1 to 2 times the measured one, and it was far too high for a ferromagnetic iodide."}, "notes": ["The couplings are from the energies of collinear orders, with the relaxed crystal held. 14 runs were made, in cells of up to 48 atoms. The k-meshes have 16 to 45 points.", "The magnons are from linear spin-wave theory without anisotropy.", "The Curie–Weiss temperature is much rougher than an ordering temperature, and can have the wrong sign where couplings compete.", "A coupling's neighbours are the number of such pairs that an atom of its first site has, on average.", "With the same couplings, quantum spins S would have mean-field and Curie–Weiss temperatures (S + 1)/S times as large as these classical ones.", "With a U the couplings and magnons may still be too strong. Classical spins order too low, which can hide that in the temperature.", "The remaining notes are on the crystal's structure and ground state.", "In our tests on oxides, the gap in r²SCAN with a U missed measured ones by 0.5 eV on average, and was about as often too wide as too narrow.", "r²SCAN+U can choose the wrong magnetic order, or give one to a crystal that really has none."], "caution": "The crystal's structure or ground state is in some doubt; see the notes after the results.", "structure": {"cell": {"a": 10.273, "b": 7.563, "c": 5.015}, "sites": [["Co", "4a", 0.1055, 0.1924, 0], ["P", "4a", 0.172, 0.9643, 0.5085], ["O", "4a", -0.0714, 0.1837, 0.9534], ["O", "4a", 0.1761, 1.004, 0.8081], ["O", "4a", 0.1363, 1.1335, 0.3573], ["O", "4a", 0.3064, 0.8959, 0.4205]], "relaxed_in": "r²SCAN+U (U = 2.3 eV on Co)", "starting_structure": "a calculated one from the Alexandria database"}, "values": {"neel_temperature_K": 43, "mean_field_temperature_K": 74, "curie_weiss_temperature_K": -98, "model_keeps_the_order": true, "magnon_bandwidth_meV": 12, "fastest_magnon_speed_km_per_s": 4.4, "slowest_magnon_speed_km_per_s": 2.6, "mean_spins_with_what_they_induce_μB": {"Co": 4.0}, "chief_couplings": [{"pair": "Co–Co", "distance_Å": 4.41, "neighbours": 2, "spins": "opposed", "J_meV": -6.29}, {"pair": "Co–Co", "distance_Å": 5.02, "neighbours": 2, "spins": "parallel", "J_meV": 0.18}, {"pair": "Co–Co", "distance_Å": 5.21, "neighbours": 2, "spins": "parallel", "J_meV": -1.73}, {"pair": "Co–Co", "distance_Å": 5.42, "neighbours": 2, "spins": "opposed", "J_meV": -3.71}, {"pair": "Co–Co", "distance_Å": 5.42, "neighbours": 2, "spins": "opposed", "J_meV": -1.18}, {"pair": "Co–Co", "distance_Å": 5.71, "neighbours": 2, "spins": "opposed", "J_meV": 0.01}]}, "ground_state": {"method": "r²SCAN+U", "program": "dft", "energy_above_hull_meV_per_atom": 69, "magnetic_order": "antiferromagnetic"}, "notes_on_the_results": {"notes": ["They are fitted to E = −Σ J e·e over pairs of unit vectors, so a positive J favours parallel spins. There are 7 couplings, out to 7.2 Å, which take in those of longer bonds. Of the couplings, 1 is too small to tell from none, and taken as none. The fit has no separate term for one bond within that reach, at 7.23 Å, so its coupling is either missing or taken in by others. The fit misses the energies by 0.02 meV per spin, where those energies span 22 meV per spin.", "All of one atom's couplings add up to: Co +19.2 meV. In such a sum each counts as positive where it favours this order. In the model, parallel spins lie 22 meV per spin above this order, with the structure held.", "In the model this order is stable against every small turn, so no spiral, canting or other order lies lower.", "The remaining notes are on the crystal's structure and ground state.", "The crystal's relaxation moved far from the starting structure.", "Another structure of this formula, one from the Materials Project in space group Cmcm, lies 54 meV per atom below the crystal.", "Another structure of this formula, one from the Materials Project in space group Pnma, lies 47 meV per atom below the crystal."]}, "run_times": {"this_property": ["r²SCAN+U single point, 13 runs (spin-polarised): from 10 s (24 atoms, 45 k-points) to 90 s (48 atoms, 3×3×3 k-mesh) on 16 vCPUs, summing to 4.8 min.", "r²SCAN+U single point (24 atoms, 45 k-points, spin-polarised): 22 s on 4 vCPUs (AMD EPYC).", "UppASD, classical Heisenberg Monte Carlo temperature scan with the model's ground state and spin waves (4 spins and 24 couplings per cell, supercells of some thousands of spins): 16 s on 16 vCPUs (AMD EPYC).", "Together these used 83 vCPU-minutes."]}}